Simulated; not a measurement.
{"formula": "Sr3TiGe2O9", "space_group": "P-3m1", "property": "orbital make-up of the electronic states", "method": {"name": "r²SCAN, with Löwdin's projections of the states", "program": "our DFT code", "known_error": "In our tests on 61 crystals, our DFT code and VASP agreed within 0.05 eV on a centre and 1 point on a share nine times in ten, but another choice of orbitals often changes a share by 10 to 60% of itself, and typically moves a centre by 0.1 eV, or by 0.3 for an early metal's d and 0.7 for a metal's p."}, "notes": ["Our DFT code projects the states on free atoms' orbitals, made orthogonal by Löwdin's method, and our own script averages over energy, so counts and shares are approximate.", "A shell's centre is the mean energy of the middle 80% of its filled states, over all its element's atoms, and its marks are the means around their 10% and 90% points. Its count includes its share of the bonds, so a formally empty shell has one too.", "What a shell has below the lowest energy that is counted, as in the 2s bands of N, O and F, is left out, so its count can be short.", "Energies are from the valence-band top, and states are counted down to −12 eV, or −17 for Ge 4s. A shell may have gaps between its marks, so its centre is a mean and needn't be a level. Weight in a distant band can pull a mark far out, and the centre too.", "The shares of the highest filled and the lowest empty state are means over any states that are degenerate with them. Those within 0.3 eV can differ, since a flatter band nearby can outweigh that state.", "The rest of the states lies in shells that aren't named, such as most elements' outer s, or in no orbital, as between the atoms. Most metals' empty p shells aren't projected on, so their neighbours' counts and shares take in part of that weight.", "The empty d shell of Sr is projected on for the shares, and not for the counts.", "The d shell of Sr is wide enough to take in part of the neighbours' states, so its weight in the filled states can be too high.", "The remaining notes are on the crystal's structure and ground state.", "In a wide-gap oxide of Ti, V, Nb, Ta, Mo or W, the gap in r²SCAN is typically 0 to 15% below the measured edge of absorption, by our tests."], "structure": {"cell": {"a": 5.425, "c": 6.646}, "sites": [["Sr", "1a", 0, 0, 0], ["Sr", "2d", "1/3", "2/3", 0.3303], ["Ti", "1b", 0, 0, 0.5], ["Ge", "2d", "1/3", "2/3", 0.8346], ["O", "3e", 0.5, 0, 0], ["O", "6i", 0.1695, 0.8305, 0.6703]], "relaxed_in": "r²SCAN", "starting_structure": "a calculated one from the Alexandria database"}, "values": {"filled_shells": {"Ti 3d": {"electrons_per_atom": 2.0, "centre_eV": -3.5, "lower_mark_eV": -5.7, "upper_mark_eV": -1.9}, "Ge 4s": {"electrons_per_atom": 0.6, "centre_eV": -8.05, "lower_mark_eV": -9.3, "upper_mark_eV": -6.1}, "Ge 4p": {"electrons_per_atom": 0.9, "centre_eV": -4.95, "lower_mark_eV": -6.4, "upper_mark_eV": -2.9}, "O 2p": {"electrons_per_atom": 5.1, "centre_eV": -2.39, "lower_mark_eV": -5.4, "upper_mark_eV": -0.7}}, "shares_within_0.3_eV_of_the_valence_band_top_percent": {"O 2p": 98, "Sr 4d": 2, "the rest": 1}, "shares_within_0.3_eV_of_the_conduction_band_bottom_percent": {"Ti 3d": 79, "O 2p": 13, "Sr 4d": 3, "Ge 4p": 1, "Ge 4s": 1, "the rest": 3}, "shares_of_the_highest_filled_state_percent": {"O 2p": 99, "the rest": 1}, "shares_of_the_lowest_empty_state_percent": {"Ti 3d": 58, "Ge 4s": 15, "O 2p": 9, "Ge 4p": 6, "Sr 4d": 2, "the rest": 10}}, "ground_state": {"method": "r²SCAN", "program": "our DFT code", "energy_above_hull_meV_per_atom": 31, "magnetic_order": "none"}, "run_times": {"this_property": ["Our DFT code, r²SCAN single point with density of states, 2 runs (15 atoms, 144 k-points, 1,296-point k-mesh for the density of states): 16 s each on 16 vCPUs (AMD EPYC).", "Of these, the runs added for the analysis of the shells (methods run: r²SCAN) used 4.3 vCPU-minutes.", "Of these, the runs added for the analysis of the band edges (methods run: r²SCAN) used 4.3 vCPU-minutes.", "A calculation may also rest on runs that weren't added for it."]}}